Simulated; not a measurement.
{"formula": "Li3Pa3ZrSe8", "space_group": "R-3m", "property": "orbital make-up of the electronic states", "method": {"name": "r²SCAN, with Löwdin's projections of the states", "program": "our DFT code", "known_error": "In our tests on 61 crystals, our DFT code and VASP agreed within 0.05 eV on a centre and 1 point on a share nine times in ten, but another choice of orbitals often changes a share by 10 to 60% of itself, and typically moves a centre by 0.1 eV, or by 0.3 for an early metal's d and 0.7 for a metal's p."}, "notes": ["Our DFT code projects the states on free atoms' orbitals, made orthogonal by Löwdin's method, and our own script averages over energy, so counts and shares are approximate.", "A shell's centre is the mean energy of the middle 80% of its filled states, over all its element's atoms, and its marks are the means around their 10% and 90% points. Its count includes its share of the bonds, so a formally empty shell has one too.", "Energies are from the Fermi level, and states are counted down to −12 eV, or −17 for Pa 6d, Zr 4d and Se 4p. A shell may have gaps between its marks, so its centre is a mean and needn't be a level. Weight in a distant band can pull a mark far out, and the centre too.", "In reality the 5f states of Pa are much changed by spin–orbit coupling and by correlation, which are left out, so their figures are only a rough guide.", "Densities of states are of both spins, and are converged to about 5%, except beside narrow peaks and in dips. Those at the Fermi level are averaged over about 0.1 eV, so beside a steep edge they take in its tail.", "The rest of the states lies in shells that aren't named, such as most elements' outer s, or in no orbital, as between the atoms. Most metals' empty p shells aren't projected on, so their neighbours' counts and shares take in part of that weight.", "The d shell of Pa is wide enough to take in part of the neighbours' states, so its weight in the filled states and at the Fermi level can be too high.", "These states are calculated without spin–orbit coupling, which would split Se 4p.", "The remaining notes are on the crystal's structure and ground state.", "Few compounds of Pa have been made, so a missing competing phase is likelier than usual.", "A partly filled 5f shell has several states in r²SCAN, and a calculation can end in one that is up to 0.1 eV per atom above the lowest, with another gap and another ranking of the magnetic orders.", "r²SCAN puts the filled 5f levels of protactinium too high and the empty ones too low, which can close a gap.", "r²SCAN can give a metal moments that are too large, or that the real one lacks, and can choose the wrong order."], "caution": "The crystal's structure or ground state is in some doubt; see the notes after the results.", "structure": {"cell": {"a": 8, "c": 19.989}, "sites": [["Li", "9d", 0.5, 0, 0.5], ["Pa", "9e", 0.5, 0, 0], ["Zr", "3a", 0, 0, 0], ["Se", "6c", 0, 0, 0.2444], ["Se", "18h", 0.1592, 0.8408, 0.083]], "relaxed_in": "r²SCAN", "starting_structure": "a calculated one from the Alexandria database"}, "values": {"filled_shells": {"Pa 6d": {"electrons_per_atom": 2.5, "centre_eV": null, "lower_mark_eV": null, "upper_mark_eV": -0.7}, "Pa 5f": {"electrons_per_atom": 1.8, "centre_eV": -0.94, "lower_mark_eV": -3.5, "upper_mark_eV": -0.1}, "Zr 4d": {"electrons_per_atom": 2.8, "centre_eV": null, "lower_mark_eV": null, "upper_mark_eV": -0.3}, "Se 4p": {"electrons_per_atom": 4.6, "centre_eV": -3.69, "lower_mark_eV": -5.0, "upper_mark_eV": -2.6}}, "states_at_the_fermi_level_per_eV_per_atom": 0.49, "mean_states_per_eV_per_atom_in_ranges_from_the_fermi_level": {"−1.5 to 0 eV": 0.27, "−0.3 to 0 eV": 0.97, "0 to 0.3 eV": 0.42, "0 to 1.5 eV": 1.01}, "shares_at_the_fermi_level_percent": {"Pa 5f": 55, "Pa 6d": 24, "Zr 4d": 11, "Se 4p": 6, "the rest": 3}, "states_at_the_fermi_level_per_eV_per_atom_of_its_element": {"Pa 6d": 0.6, "Pa 5f": 1.34, "Zr 4d": 0.83, "Se 4p": 0.058}}, "ground_state": {"method": "r²SCAN", "program": "our DFT code", "energy_above_hull_meV_per_atom": 41, "magnetic_order": "antiferromagnetic"}, "notes_on_the_results": {"notes": ["Part of Pa 6d lies far down, among the s bands, which pull its lower mark down to −12.9 eV, and can pull its centre too, which comes out at −4.58 eV, so neither is given as a value.", "Part of Zr 4d lies far down, among the s bands, which pull its lower mark down to −8.4 eV, and can pull its centre too, which comes out at −3.29 eV, so neither is given as a value.", "Within 1.5 eV of the Fermi level the density of states, per eV and atom and averaged over about 0.1 eV, is highest (2.64) at the upper end of that range. Unaveraged, it is under 0.002, as in a gap or a very light band, from about −2.23 to −0.63 eV.", "The remaining notes are on the crystal's structure and ground state.", "The ground state's moments on protactinium are the spins alone, without the orbital moments that spin–orbit coupling brings. The real moments on protactinium, and their order, may be quite different, or they may vanish.", "Spin–orbit coupling takes the ground state's density of states at the Fermi level from 0.49 to 0.80 per eV per atom. So large a change may come from a sharp peak, and is then unreliable."]}, "run_times": {"this_property": ["Our DFT code, r²SCAN single point with density of states (30 atoms, 5×5×5 k-mesh, 10×10×10 k-mesh for the density of states, spin-polarised): 4.9 min on 16 vCPUs (Intel Xeon)."]}}